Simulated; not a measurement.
{"formula": "NiAl2Cr3S8", "space_group": "R3m", "property": "relaxed structure and formation energy", "method": {"name": "r²SCAN", "program": "dft", "known_error": "On compounds other than oxides and halides in our tests, it missed measured formation enthalpies by 0.06 eV per atom and volumes by 1.6% on average. Its competing phases and elements may have used any of our builds. Put on one zero, their energies agreed within 0.13 meV per atom in nine of ten, but about one magnetic run in fifty ended in another state."}, "notes": ["A learned potential took the relaxation's first steps, and DFT finished it. No distortion of lower symmetry was looked for, except any that an order of spins or orbitals brings, so the crystal may be unstable against one.", "The hull is built from a list of measured and predicted phases of these elements, in the same method. Most of those were relaxed by a learned potential and then loosely by DFT, which in a few left the potential's cell as it was.", "In our tests the cohesive energies of 22 transition metals missed by 0.4 eV per atom on average, and a compound carries its elements' errors in proportion.", "A label such as Al1 counts that element's sites, in the structure's order.", "Our list of phases has no other structure of this formula, so none was compared.", "Its gap is called direct or indirect in the zone of the magnetic cell, which is twice as large as the crystal's primitive cell and folds its bands.", "r²SCAN's large moments can open a gap in a chalcogenide or pnictide of Fe, Co or Ni that is really a metal, as FeSe is, though a real gap may also be over twice as wide.", "r²SCAN can choose the wrong magnetic order, or give one to a crystal that really has none."], "structure": {"cell": {"a": 6.979, "c": 17.259}, "sites": [["Ni", "3a", 0, 0, 0], ["Al", "3a", 0, 0, 0.252], ["Al", "3a", 0, 0, 0.6303], ["Cr", "9b", 0.174, 0.826, 0.458], ["S", "3a", 0, 0, 0.384], ["S", "3a", 0, 0, 0.8713], ["S", "9b", 0.1585, 0.8415, 0.7108], ["S", "9b", 0.1769, 0.8231, 0.2066]], "relaxed_in": "r²SCAN", "before_relaxation": {"source": "a guess, made by putting other elements into another crystal's structure, and relaxing or resizing it with learned potentials", "space_group": "R3m", "cell": {"a": 7.007, "c": 17.161}, "sites": [["Ni", "3a", 0, 0, 0], ["Al", "3a", 0, 0, 0.2513], ["Al", "3a", 0, 0, 0.6326], ["Cr", "9b", 0.1708, 0.8292, 0.4589], ["S", "3a", 0, 0, 0.3833], ["S", "3a", 0, 0, 0.869], ["S", "9b", 0.1584, 0.8416, 0.7125], ["S", "9b", 0.1774, 0.8226, 0.2084]]}}, "values": {"formation_energy_eV_per_atom": -1.072, "energy_above_hull_meV_per_atom": 0, "cohesive_energy_eV_per_atom": 4.35, "band_gap_eV": 0.59, "gap_is_direct": false, "least_direct_gap_eV": 0.68, "density_g_per_cm3": 3.59, "volume_Å3_per_atom": 17.34, "magnetic_order": "antiferromagnetic", "kind_of_order_is_decided_in_this_method": true, "net_moment_μB_per_formula_unit": 0.0, "dimensions_of_bonding": 3, "is_polar": true, "nearest_neighbours_Å": {"Ni–S": 2.22, "Al–S": 2.28, "Cr–S": 2.37}, "neighbours": {"Ni": "4 S (1 at 2.22 and 3 at 2.25 Å) [NiS₄ tetrahedron]", "Al1": "4 S at 2.28 Å [AlS₄ tetrahedron]", "Al2": "6 S (3 at 2.37 and 3 at 2.45 Å) [AlS₆ octahedron, angles 84 to 94°]", "Cr": "6 S (3 at 2.37, 2 at 2.45 and 1 at 2.46 Å) [CrS₆ octahedron, angles 84 to 94°]", "S1": "1 Al at 2.28 Å and 3 Cr at 2.46 Å", "S2": "1 Ni at 2.22 Å and 3 Cr at 2.37 Å", "S3": "1 Ni at 2.25 Å, 1 Al at 2.37 Å and 2 Cr at 2.37 Å", "S4": "2 Al at 2.28 and 2.45 Å and 2 Cr at 2.45 Å"}, "shortest_distances_of_other_pairs_Å": {"Cr–Cr": 3.34, "Al–Cr": 3.38}, "lowest_mixture_of_other_formulas": [{"formula": "NiAlCr4S8", "space_group": "F-43m", "share_of_atoms": 0.75, "formation_energy_eV_per_atom": -1.047, "structure_is_by_analogy": true}, {"formula": "Al2S3", "space_group": "Cc", "share_of_atoms": 0.221, "formation_energy_eV_per_atom": -1.244, "structure_is_from": "the Materials Project"}, {"formula": "Ni3S2", "space_group": "R32", "share_of_atoms": 0.025, "formation_energy_eV_per_atom": -0.432, "structure_is_from": "the Materials Project"}, {"formula": "Ni3Al", "space_group": "Pm-3m", "share_of_atoms": 0.003, "formation_energy_eV_per_atom": -0.424, "structure_is_from": "the Materials Project"}], "energy_above_that_mixture_meV_per_atom": 0}, "notes_on_the_results": {"notes": ["Through its 4 S, Ni shares corners with 3 Al and 9 Cr. Through its 4 S, Al1 shares corners with 3 Al (Al–S–Al 120°) and 9 Cr. Through its 6 S, Al2 shares edges with 6 Cr, and corners with 3 Ni and 3 Al (Al–S–Al 120°). Through its 6 S, Cr shares edges with 2 Al and 4 Cr, and corners with 3 Ni and 3 Al.", "The formation energy is relative to ferromagnetic fcc Ni, fcc Al, antiferromagnetic bcc Cr and orthorhombic S₈.", "The relaxed crystal is itself among the listed phases, one built by analogy with a form of CuAl₂Cr₃S₈.", "In its magnetic order, a distortion strains the crystal by up to 1.8% and shifts atoms by up to 0.08 Å, which is averaged out in the structure that is given. Before that averaging, 1/3 of Cr has 6 S at 2.36 to 2.47 Å and 2/3 has 6 S at 2.36 to 2.47 Å."]}, "run_times": {"relaxation_and_ground_state": ["The learned potential PET-OMat, first guess at the structure, which DFT may not use (14 atoms): 7 s on 4 vCPUs (Intel Xeon).", "r²SCAN single point, 5 runs (14 atoms): from 13 s (5×5×5 k-mesh, light settings) to 23 s (128 k-points, spin-polarised, light settings) on 4 vCPUs (AMD EPYC), summing to 98 s.", "r²SCAN single point, 24 runs (spin-polarised): from 10 s (14 atoms, 5×5×5 k-mesh, light settings) to 2.0 min (28 atoms, 200 k-points) on 16 vCPUs (AMD EPYC), summing to 12 min.", "r²SCAN relaxation, 5 runs (spin-polarised): from 19 s (28 atoms, 49 k-points, 5 steps) to 2.8 min (28 atoms, 90 k-points, 8 steps) on 16 vCPUs (AMD EPYC), summing to 6.2 min.", "r²SCAN single point with band energies, 2 runs (28 atoms, 90 k-points, spin-polarised): 46 s (bands at 20 k-points) and 92 s (bands at 97 k-points) on 16 vCPUs (AMD EPYC).", "Together these used 5.5 vCPU-hours."]}}